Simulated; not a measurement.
{"formula": "Pb2MnCl6", "space_group": "P4_2/mnm", "property": "band gap", "method": {"name": "HSE06, without phonons or spin–orbit coupling, but for the values that name the coupling", "program": "dft", "known_error": "In our tests on 44 magnetic insulators of 3d metals, HSE06 missed the measured gap, mostly an edge of absorption, by 0.7 eV on average, and was usually too wide."}, "notes": ["Whether the gap is direct is judged in the zone of the magnetic cell, which is twice as large as the crystal's primitive cell and folds its bands.", "Excitations within a partly filled d shell can absorb light far below this gap.", "That is with the moments along c, and is only an estimate, since a magnet's band edges may be other states in the two methods.", "The remaining notes are on the crystal's structure and ground state.", "r²SCAN+U+rVV10 can choose the wrong magnetic order, or give one to a crystal that really has none."], "caution": "The crystal's structure or ground state is in some doubt; see the notes after the results.", "values": {"band_gap_eV": 4.34, "gap_type": "indirect", "least_direct_gap_eV": 4.38, "band_gap_with_spin_orbit_eV": 3.7, "sizes_of_the_largest_moments_within_atomic_spheres_μB": {"Mn": 4.5}}, "structure": {"cell": {"a": 6.467, "c": 12.533}, "sites": [["Pb", "4e", 0, 0, 0.3342], ["Mn", "2a", 0, 0, 0], ["Cl", "4f", 0.2799, 0.2799, 0], ["Cl", "8j", 0.3125, 0.3125, 0.3506]], "relaxed_in": "r²SCAN+U+rVV10 (U = 1.7 eV on Mn)", "starting_structure": "a calculated one from the Alexandria database"}, "ground_state": {"method": "r²SCAN+U+rVV10", "program": "dft", "energy_above_hull_meV_per_atom": 70, "band_gap_eV": 3.79, "band_gap_with_spin_orbit_eV": 3.15, "magnetic_order": "antiferromagnetic"}, "notes_on_the_results": {"notes": ["The gap with spin–orbit coupling is HSE06's, less the 0.64 eV that the coupling takes from the gap in r²SCAN+U+rVV10 on this structure.", "The remaining notes are on the crystal's structure and ground state.", "The ground state's band edges weren't searched for again with spin–orbit coupling, so its gap with that may be too wide."]}, "run_times": {"this_property": ["HSE06 single point with band energies (36 atoms, 4 k-points, bands at 11 k-points, spin-polarised): 3.2 min on 32 vCPUs (Intel Xeon)."]}}